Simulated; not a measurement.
{"formula": "Y2RhAuC", "space_group": "P4/mmm", "property": "Bader charges", "method": {"name": "r²SCAN, with Bader's analysis of the density", "program": "our DFT code", "known_error": "In our tests on over 100 crystals, our DFT code's and VASP's mean charges of an element differed by 0.01 e in the median, and by about 0.3 e at most, in perchlorates, where our DFT code's match a calculation with all the electrons."}, "notes": ["A Bader charge is not an oxidation state: in a salt it's usually smaller, and in an alloy it also counts how the atoms share the space.", "Our own script averages the atoms' charges, and gives any maximum of the density on a bond between two like atoms of a non-metal or metalloid to those atoms.", "Electrons between the atoms, as in an electride, count as an atom's unless the density has a maximum there.", "The values leave out spin–orbit coupling."], "structure": {"cell": {"a": 4.988, "c": 3.847}, "sites": [["Y", "2e", 0, 0.5, 0.5], ["Rh", "1a", 0, 0, 0], ["Au", "1c", 0.5, 0.5, 0], ["C", "1b", 0, 0, 0.5]], "relaxed_in": "r²SCAN", "starting_structure": "a calculated one from the Alexandria database"}, "values": {"mean_charges_e": {"Y": 1.8, "Rh": -0.54, "Au": -1.58, "C": -1.49}, "mean_basin_volumes_Å3": {"Y": 15.0, "Rh": 21.9, "Au": 31.3, "C": 12.6}}, "ground_state": {"method": "r²SCAN", "program": "our DFT code", "energy_above_hull_meV_per_atom": 14, "magnetic_order": "none"}, "run_times": {"this_property": ["Our DFT code, r²SCAN single point with Bader charges (5 atoms, 882 k-points): 16 s on 4 vCPUs (AMD EPYC)."]}}